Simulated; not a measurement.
{"formula": "NiMn3O8", "space_group": "R-3m", "property": "magnetocrystalline anisotropy and orbital moments", "method": {"name": "r²SCAN with spin–orbit coupling, in the projected form, by second variation, without the spins' canting", "program": "dft", "known_error": "Our tests hardly cover such a crystal, and so don't give its error. r²SCAN has no unique form for spins that can tilt. On 60 random magnets with small cells, in the DFT code but with older PAW data and coarser k-meshes, the spin–orbit part in its multicollinear form, which we trust less, differed from the projected form's by a median of 21%, and had the other sign for 6."}, "notes": ["These values belong to the calculated collinear order, which may well not be the real one, and another order would have others.", "The anisotropy field is 2K/M, the magnetic hardness is √(K/μ₀M²), and the bound on the energy product is for a coercivity as large as that field.", "The anisotropy is for 0 K, and includes the dipolar energy. We haven't tested the orbital moments against measurements.", "An element's sites are numbered as they come in the structure.", "The remaining notes are on the crystal's structure and ground state.", "In our tests on oxides, the gap in r²SCAN with a U missed measured ones by 0.5 eV on average, and was about as often too wide as too narrow.", "r²SCAN+U+rVV10 can choose the wrong magnetic order, or give one to a crystal that really has none."], "caution": "Some of these results are doubtful; see the notes after them.", "values": {"anisotropy_constant_MJ_per_m3": 0.61, "anisotropy_energy_meV_per_magnetic_atom": 0.16, "easy_axis": "c", "direction_is_clear_of_the_known_error": null, "anisotropy_field_T": 1.8, "magnetic_hardness_parameter": 1.03, "bound_on_the_energy_product_kJ_per_m3": 144, "spin_magnetisation_T": 0.85, "orbital_moments_μB": {"spins along c": {"Ni": 0.008, "Mn": -0.014, "O1": 0.003}, "spins along a": {"Ni": 0.006, "Mn": -0.011, "O1": 0.003}}}, "structure": {"cell": {"a": 5.685, "c": 13.224}, "sites": [["Ni", "3a", 0, 0, 0], ["Mn", "9e", 0.5, 0, 0], ["O", "6c", 0, 0, 0.2618], ["O", "18h", 0.1645, 0.8355, 0.0715]], "relaxed_in": "r²SCAN+U+rVV10 (U = 2.4 eV on Ni and 1.7 eV on Mn)", "starting_structure": "a calculated one from the Alexandria database"}, "ground_state": {"method": "r²SCAN+U+rVV10", "program": "dft", "energy_above_hull_meV_per_atom": 130, "magnetic_order": "ferromagnetic", "kind_of_order_is_decided_in_this_method": false}, "notes_on_the_results": {"notes": ["These values may be far off, even in sign, since it is an insulator whose Ni has 3 of one spin's d orbitals, and 3 of the other's, over 80% full.", "Spin–orbit coupling is added to the collinear state by second variation. In r²SCAN the spin moments within atomic spheres are Ni 0.13, Mn 2.56, O1 0.03 μB. This calculation leaves out the U, so its moments and gap differ from the ground state's. Without spin–orbit coupling, and on a rough k-mesh, the gap is about 1.1 eV.", "The easy axis comes out as c. Spins at right angles to it, along a, cost 0.157 meV per magnetic atom more, so K = 0.61 MJ/m³. In our tests on insulators semilocal functionals have missed by as much as this K, so which direction is easiest is in some doubt.", "In meV per magnetic atom, the energy along a less that along c is made of +0.205 from spin–orbit coupling in second variation and −0.048 from the dipolar fields between the atoms (without a sample's shape). Half the change in each element's spin–orbit energy is Ni +0.007, Mn +0.194, O +0.004. That splits what two elements cause together equally between them, and would add up to the first part if second order were exact.", "Orbital moments are means over a site's atoms, projected on orthogonalised (Löwdin) atomic orbitals, in second variation, and positive where parallel to the atom's spin.", "The dipolar part is summed over the spin density of the run without spin–orbit coupling. It leaves out each atom's field on itself, taking an atom to be all the points that lie nearest to it. With touching spheres as the atoms, it would be −0.039 meV per magnetic atom, in place of −0.048.", "In its projected form, r²SCAN sees the spin density only along the direction that is being tested, so a tilt of the spins away from that direction has no exchange field. Symmetry lets the spins cant when they lie along some of these directions. The projected form leaves out the energy of that canting, which can exceed the whole anisotropy, and reverse its sign. Second variation in the multicollinear form, which includes canting but can also give an ion a false anisotropy, above all one of spin ½, would make the whole energy along a less that along c +0.144 meV per magnetic atom, in place of +0.157.", "The finest k-mesh has 640 points, with a smearing of 0.05 eV. The directions are compared by their free energies at that smearing. The PAW data and the cutoff, of 594 eV, are the defaults of the DFT code.", "The remaining notes are on the crystal's structure and ground state.", "The magnetic order is undecided, since the lowest states are too close to rank with confidence.", "The gap depends on the order: in r²SCAN+U+rVV10 and on the same k-points, another state, with opposed spins and no net moment, has a gap that is 0.21 eV wider."]}, "run_times": {"this_property": ["r²SCAN single point (12 atoms, 80 k-points, spin-polarised): 12 s on 4 vCPUs (Intel Xeon).", "NumPy and SciPy, dipolar sum over the spin density: 8 s on 4 vCPUs (Intel Xeon).", "r²SCAN single point with force-theorem magnetic anisotropy, continued from the converged state, 2 runs (12 atoms, 80 k-points, 640-point k-mesh for the non-self-consistent bands, spin-polarised): 78 s to 1.9 min each on 4 vCPUs (Intel Xeon).", "Together these used 14 vCPU-minutes."]}}